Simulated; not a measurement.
{"formula": "MnNi7Bi2As2", "space_group": "I4/mmm", "property": "electric field gradients and quadrupole couplings", "method": {"name": "r²SCAN", "program": "our DFT code", "known_error": "In our tests on 74 crystals, none a known magnet or with a U, 83 quadrupole couplings lay typically 10% from the measured ones, but small ones can be far off, and in four salts with nearly degenerate d orbitals Fe's Mössbauer splittings were mostly 1.6 to 3 times too large."}, "notes": ["The gradients are for atoms at rest. Vzz is the tensor's principal value of largest size. A coupling is the size of eQVzz/h, for the isotope's tabulated quadrupole moment Q (Stone, IAEA, INDC(NDS)-0833, 2021, and for Bi arXiv:2503.19488). A site's number counts its element's sites in the structure's order. The gradients are calculated with harder PAW data than usual, which can change the gradients at elements other than Bi by about a tenth.", "Spin–orbit coupling is left out, which can move the gradients at and beside Bi. In our tests it moved some heavy elements' by next to nothing, and Bi's in Bi₂Se₃ by over half.", "The gradients are those of the magnetic state, whose order, uneven filling of the orbitals or slight distortion can give a site a gradient or an asymmetry that the structure's symmetry forbids. Where it makes a site's atoms differ, the largest is given. An NQR line leaves out the hyperfine field of that order, which would split it.", "The remaining notes are on the crystal's structure and ground state.", "r²SCAN can give a metal moments that are too large, or that the real one lacks, and can choose the wrong order."], "caution": "Some of these results are doubtful; see the notes after them.", "structure": {"cell": {"a": 3.664, "c": 28.193}, "sites": [["Mn", "2a", 0, 0, 0], ["Ni", "2b", 0, 0, 0.5], ["Ni", "4e", 0, 0, 0.3073], ["Ni", "8g", 0, 0.5, 0.0615], ["Bi", "4e", 0, 0, 0.2092], ["As", "4e", 0, 0, 0.3887]], "relaxed_in": "r²SCAN", "starting_structure": "a calculated one from the Alexandria database"}, "values": {"sites": {"Mn": {"Vzz_1e21_V_per_m2": -0.77, "asymmetry": 0.0, "isotope": "55Mn", "quadrupole_coupling_size_MHz": 6.12, "highest_NQR_line_MHz": 1.84}, "Ni1": {"Vzz_1e21_V_per_m2": -2.1, "asymmetry": 0.0, "isotope": "61Ni", "quadrupole_coupling_size_MHz": 8.24, "highest_NQR_line_MHz": 4.12}, "Ni2": {"Vzz_1e21_V_per_m2": -3.17, "asymmetry": 0.0, "isotope": "61Ni", "quadrupole_coupling_size_MHz": 12.4, "highest_NQR_line_MHz": 6.2}, "Ni3": {"Vzz_1e21_V_per_m2": -1.28, "asymmetry": 0.88, "isotope": "61Ni", "quadrupole_coupling_size_MHz": 5.01, "highest_NQR_line_MHz": 2.81}, "Bi": {"Vzz_1e21_V_per_m2": 20.7, "asymmetry": 0.0, "Vzz_axis": "along c (towards a neighbouring Ni)", "isotope": "209Bi", "quadrupole_coupling_size_MHz": 211, "highest_NQR_line_MHz": 35.2}, "As": {"Vzz_1e21_V_per_m2": -6.88, "asymmetry": 0.0, "isotope": "75As", "quadrupole_coupling_size_MHz": 51.7, "highest_NQR_line_MHz": 25.9}}}, "ground_state": {"method": "r²SCAN", "program": "our DFT code", "energy_above_hull_meV_per_atom": 96, "magnetic_order": "ferromagnetic"}, "notes_on_the_results": {"notes": ["By Löwdin's projections, Bi's p orbital along the axis of Vzz holds 1.05 electrons, and the two across it 1.11 each on average. These counts move charge from anions to cations, so they compare only between sites with like neighbours, and to about 0.03 electron. In our tests an imbalance of under 0.2 electron followed the gradient poorly.", "The gradient at Ni1, Ni2 and Ni3 is less sure than the known error says. In our repeats of gradients over 0.3 × 10²¹ V/m² that passed our other checks, our DFT code's and VASP's sizes differed by over a quarter at 17 of 48 sites of Ni and 12 of 44 of Ir, against 4% of all others.", "At Mn, Ni1, Ni2, Ni3 and As, a coarser mesh of k-points may change the gradient by up to a quarter, or by 0.04 × 10²¹ V/m² where it is small.", "Where the asymmetry is near 1, Vzz's sign and axis say little."]}, "run_times": {"this_property": ["Our DFT code, r²SCAN single point with electric field gradients, 2 runs (12 atoms, spin-polarised, 800 eV cutoff): 2.0 min (484 k-points) and 3.6 min (1,152 k-points) on 16 vCPUs (Intel Xeon).", "Our DFT code, r²SCAN single point (12 atoms, 484 k-points, spin-polarised): 69 s on 16 vCPUs (Intel Xeon).", "Together these used 1.8 vCPU-hours."]}}